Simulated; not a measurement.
{"formula": "Ta2PtSe2S4", "space_group": "C2/m", "property": "band gap", "method": {"name": "HSE06, without phonons or spin–orbit coupling, but for the values that name the coupling", "program": "dft", "known_error": "In our tests HSE06 closed several narrow gaps, of up to 0.3 eV, and an optical one of 0.75 eV. A zero can also be false where the real crystal has a lower symmetry."}, "notes": ["The calculation keeps the crystal's symmetry, so it could miss a gap that needs orbitals or charges to order, or atoms to pair."], "values": {"band_gap_eV": 0.0, "band_gap_with_spin_orbit_eV": 0.0}, "structure": {"cell": {"a": 12.172, "b": 3.299, "c": 10.117, "beta": 115.53}, "sites": [["Pt", "2a", 0, 0, 0], ["Ta", "4i", 0.3237, 0, 0.7162], ["Se", "4i", 0.3441, 0, 0.4571], ["S", "4i", 0.0108, 0, 0.2369], ["S", "4i", 0.2122, 0, 0.124]], "relaxed_in": "r²SCAN+rVV10", "starting_structure": "a calculated one from the Open Quantum Materials Database"}, "ground_state": {"method": "r²SCAN+rVV10", "program": "dft", "energy_above_hull_meV_per_atom": 36, "band_gap_eV": 0.0, "band_gap_with_spin_orbit_eV": 0.0, "magnetic_order": "none"}, "notes_on_the_results": {"notes": ["The valence and conduction bands overlap, by at least 0.65 eV.", "When HSE06 is made self-consistent with spin–orbit coupling, any gap is still under 0.05 eV."]}, "run_times": {"this_property": ["HSE06 single point with band energies (9 atoms, 108 k-points, bands at 13 k-points): 41 s on 16 vCPUs (Intel Xeon).", "HSE06 single point (9 atoms, 108 k-points): 14 s on 16 vCPUs (AMD EPYC).", "HSE06+SOC single point with band energies (9 atoms, 108 k-points, bands at 2 k-points): 91 s on 32 vCPUs (AMD EPYC).", "Together these used 63 vCPU-minutes."]}}